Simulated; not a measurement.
{"formula": "Sc3Mg", "space_group": "P4/mmm", "property": "a calculation that gave no result", "of": {"calculation": "the spins' linear response", "settings": {"transition": "Curie", "functional": "r2SCAN"}}, "method": {"name": "the spins' linear response, for the crystal as relaxed in r²SCAN", "program": "dft"}, "notes": ["The remaining notes are on the crystal's structure and ground state.", "r²SCAN can give a metal moments that are too large, or that the real one lacks, and can choose the wrong order."], "caution": "The crystal's structure or ground state is in some doubt; see the notes after the results.", "structure": {"cell": {"a": 3.333, "c": 8.806}, "sites": [["Sc", "1a", 0, 0, 0], ["Sc", "2h", 0.5, 0.5, 0.2547], ["Mg", "1b", 0, 0, 0.5]], "relaxed_in": "r²SCAN", "starting_structure": "a calculated one from the Alexandria database"}, "ground_state": {"method": "r²SCAN", "program": "dft", "energy_above_hull_meV_per_atom": 23, "magnetic_order": "ferromagnetic"}, "notes_on_the_results": {"notes": ["The calculation in r²SCAN gave no ordering temperature. The response couldn't be completed, as happens where a moment dies on the finer mesh or the state is unstable, so there are no values.", "The remaining notes are on the crystal's structure and ground state.", "Learned potentials relaxed some other structures of this formula and put them higher, and DFT didn't calculate them, so one may still be lower."]}, "run_times": {"this_calculation": ["r²SCAN single point (4 atoms, 144 k-points, spin-polarised, light settings): 9 s on 4 vCPUs (Intel Xeon).", "r²SCAN single point with exchange couplings, stopped by an error (4 atoms, 972 k-points, spin-polarised): 21 s on 16 vCPUs (Intel Xeon).", "Together these used 6.2 vCPU-minutes."]}}